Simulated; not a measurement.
{"formula": "CsGeCl3", "space_group": "R3m", "property": "electronic permittivity and Born charges", "method": {"name": "HSE06 perturbation theory, with the ions held, on the structure from r²SCAN+rVV10", "program": "dft", "known_error": "In our tests of HSE06 on 19 crystals without moments, the electronic permittivity was typically 2% from the measured one, and at worst 35% too low."}, "notes": ["Those differ slightly, which adds to the error of any difference between the runs, and can by itself fail a check.", "The indices and the reflectance, at normal incidence, hold well below the gap and above the vibrations, and the polarisability is by Clausius and Mossotti's relation. A single permittivity is a mean over directions, and the single index and the reflectance follow from the mean electronic permittivity. The principal indices are listed lowest first, and the birefringence is their spread.", "Tensors have x along a and y in the plane of a and b, and a Born tensor is that of the atom at its site's listed position, with a row for each direction of the field.", "The structure's stability wasn't tested in HSE06.", "The remaining notes are on the crystal's structure and ground state.", "The gap of a halide in r²SCAN+rVV10 is typically 25 to 35% too narrow, by our tests."], "caution": "Some of these results are doubtful; see the notes after them.", "values": {"electronic_permittivity": 3.74, "refractive_index": 1.93, "principal_refractive_indices": [1.905, 1.949, 1.949], "birefringence": 0.043, "reflectance_below_the_gap": 0.101, "electronic_polarisability_Å3_per_formula_unit": 17.5, "electronic_permittivity_tensor": [[3.8, 0, 0], [0, 3.8, 0], [0, 0, 3.63]], "born_charges_e": [{"site": "Cs", "mean": 1.34}, {"site": "Ge", "mean": 3.29, "tensor": [[3.42, 0, 0], [0, 3.42, 0], [0, 0, 3.05]]}, {"site": "Cl", "mean": -1.54, "tensor": [[-2.05, 0.81, 1.14], [0.81, -1.12, -0.66], [0.99, -0.57, -1.46]]}]}, "structure": {"cell": {"a": 7.573, "c": 9.294}, "sites": [["Cs", "3a", 0, 0, 0], ["Ge", "3a", 0, 0, 0.4859], ["Cl", "9b", 0.1534, 0.8466, 0.3485]], "relaxed_in": "r²SCAN+rVV10", "starting_structure": "a calculated one from the Materials Project"}, "ground_state": {"method": "r²SCAN+rVV10", "program": "dft", "energy_above_hull_meV_per_atom": 0, "magnetic_order": "none"}, "notes_on_the_results": {"notes": ["The field's k-mesh was a little too coarse. So HSE06's response is corrected by two thirds of the change that r²SCAN shows from that mesh to a converged one, since HSE06's electronic permittivity changed by about that share in our tests. Uncorrected, the mean electronic permittivity is 3.62."]}, "run_times": {"this_property": ["HSE06 single point (5 atoms, 32 k-points): 9 s on 16 vCPUs (AMD EPYC).", "HSE06 DFPT permittivity and Born charges with their ground state (5 atoms, 32 k-points): 2.3 min on 16 vCPUs (AMD EPYC).", "r²SCAN DFPT permittivity and Born charges with their ground state (5 atoms, 32 k-points): 23 s on 4 vCPUs (AMD EPYC).", "r²SCAN DFPT permittivity and Born charges with their ground state (5 atoms, 108 k-points, 500-point k-mesh for the density and further k-points of its own for the field's response): 58 s on 4 vCPUs (AMD EPYC).", "Together these used 45 vCPU-minutes."]}}